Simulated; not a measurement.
{"material": "AlN with Be on 2.08% of the cation sites and O on 2.08% of the anion sites, stress-free", "series": ["AlN with 1 X on cation sites and 1 O on anion sites, in a cell of 48 formula units, stress-free: the element X changes", "Wurtzites with 1 Be on cation sites and 1 O on anion sites, in a cell of 48 formula units, stress-free: the host changes", "AlN with n Be on cation sites and n O on anion sites, in a cell of 48 formula units, stress-free: the number n changes"], "method": "Plane-wave PAW DFT in our DFT code, with static nuclei, in a neutral periodic cell of 48 formula units, Al47BeN47O. Structures were searched with the learned potential PET-MAD, which also proposed the steps, and relaxed on r²SCAN+rVV10's forces at the k-point (¼, ¼, ¼). Values in r²SCAN, PBEsol and LDA are each relaxed again in that functional, on its own lattice, and HSE06's are single points on the r²SCAN+rVV10 structures. Energies, gaps and charges are taken on four k-points that include Γ, after a search for lower electronic states, which also tries spin in the main method, and in the others if the gap is narrow. A gap is between the last filled and the first empty level there, a defect's included. The smooth cutoff is centred at 570 eV, or 510 eV in HSE06. The cell's size and c/a are free, and it keeps its hexagonal shape. The cations are in one fixed quasi-random arrangement. Coordinations are Hoppe's effective ones, with their weighted bond lengths. The dopants' and vacancies' sites aren't searched again in the reversed state, so it can differ in energy. Uniform reversal is a climbing elastic band on which the columns of atoms along c are held in step. The atoms are otherwise free. A barrier is its top over the starting state. That top wasn't tested for a second unstable direction, so a lower way may lie beside it. The polarisation is half the charge that a reversal moves along c, by Berry phases. Those phases, and the images' and the reversed state's energies, are at (¼, ¼, ¼). The steepest slope is the field along c at which the band's own path would run downhill throughout. Nothing is relaxed in a field, so it only estimates the intrinsic coercive field. Real films switch by nuclei and moving walls, at lower fields. The free path holds no atoms, and its barrier depends on the cell's size. It was searched with PET-MAD, on which its way between the saddles rests. The other methods have only the saddle that is highest in the main one.", "known_errors": ["The checks against measurements give mean differences, for r²SCAN+rVV10 unless another method is named. Our marks were set beforehand. A value's is in brackets, and changes between compositions or stresses have to be within 50% of their size, with 80% going the right way.", "The polarisation, against the remanent one of AlScN, AlBN, AlYN, AlGdN, GaScN and ZnMgO films: 7% off on 15 values (mark 10%); the changes are 37% off; 6 of 6 go the right way. This met our marks.", "The steepest slope of a uniform reversal's energy against its polarisation, in stress-free cells, against alloy films' coercive fields: 4.0 times as large on 9 values (mark 50%). This missed our marks. In clamped AlScN it's 6 times. Films switch by nuclei and moving walls.", "That slope's relative changes, against those of coercive fields: the changes are 39% off; 12 of 14 go the right way. This met our marks.", "Barriers have no measured values. Other dopants weren't checked, nor the effects of vacancies.", "VASP's r²SCAN+rVV10 differs by 1% on 6 barriers (of 228 meV per formula unit on average).", "In undoped crystals, on 24 barriers (of 409 meV per formula unit on average), the differences from the RPA are 3% for r²SCAN+rVV10, 4% for r²SCAN, 8% for PBEsol, 4% for LDA and 2% for HSE06.", "The free path is searched twice, the second time harder, and the lower sound one is kept. ", "Our DFT code warns that the Berry phases' mesh is coarse, but 2×2×4 k-points changed 7 polarisations by 0.2% at most.", "Another quasi-random arrangement of the dopants changed 12 uniform barriers by 4% on average, and 19 meV per formula unit at most."], "starting_state": {"r²SCAN+rVV10": {"a_A": 3.101, "c_A": 4.961, "c_over_a": 1.6, "mean_u": 0.3811, "least_and_most_buckling_of_a_column_A": [0.58, 0.69], "volume_per_cation_site_A3": 20.65, "by_element": {"Al": {"coordination": 4.0, "bond_A": 1.887, "bader_charge_e": 2.5}, "Be": {"coordination": 3.0, "bond_A": 1.718, "bader_charge_e": 1.73}, "N": {"coordination": 4.0, "bond_A": 1.883, "bader_charge_e": -2.5}, "O": {"coordination": 3.0, "bond_A": 1.853, "bader_charge_e": -1.77}}}, "gap_eV": {"r²SCAN+rVV10": 4.86, "HSE06": 5.6}}, "uniform_reversal": {"by the layered hexagonal structure": {"motion": "Each buckled layer flattens, and buckles the other way.", "barrier_meV_per_formula_unit": {"r²SCAN+rVV10": 225.8, "r²SCAN": 234.6, "PBEsol": 193.8, "LDA": 192.9, "HSE06": 223.7}, "polarisation_uC_per_cm2": {"r²SCAN+rVV10": 134.7, "r²SCAN": 134.4, "PBEsol": 133.5, "LDA": 135.6}, "steepest_slope_as_a_field_there_and_back_MV_per_cm": {"r²SCAN+rVV10": [31.7, 31.7], "r²SCAN": [32.4, 32.5], "PBEsol": [27.7, 27.6], "LDA": [28.1, 28.2]}, "reversed_state's_energy_meV_per_formula_unit": {"r²SCAN+rVV10": 0.0, "r²SCAN": 0.0, "PBEsol": 0.0, "LDA": 0.0}, "r²SCAN+rVV10": {"anions'_mean_travel_against_the_cations_A": 1.18, "effective_charge_of_an_anion_over_that_travel_e": -2.94, "images": {"charge_switched_uC_per_cm2": [0.0, 8.6, 21.3, 40.4, 67.1, 100.9, 134.8, 168.4, 202.5, 229.1, 248.0, 260.8, 269.3], "energy_meV_per_formula_unit": [0.0, 18.7, 69.6, 140.9, 203.5, 226.0, 220.1, 226.0, 203.1, 140.3, 69.4, 18.7, 0.0], "largest_force_left_eV_per_A": 0.08}}, "top": {"r²SCAN+rVV10": {"a_A": 3.26, "c_A": 4.233, "c_over_a": 1.299, "mean_u": 0.528, "least_and_most_buckling_of_a_column_A": [-0.14, -0.12], "volume_per_cation_site_A3": 19.48, "by_element": {"Al": {"coordination": 4.4, "bond_A": 1.925, "bader_charge_e": 2.53}, "Be": {"coordination": 3.0, "bond_A": 1.776, "bader_charge_e": 1.75}, "N": {"coordination": 4.4, "bond_A": 1.922, "bader_charge_e": -2.53}, "O": {"coordination": 3.8, "bond_A": 1.947, "bader_charge_e": -1.78}}}, "gap_eV": {"r²SCAN+rVV10": 3.93, "HSE06": 4.67}}}}, "lowest_free_path_found": {"search": "PET-MAD relaxed 10 paths, towards 1 reversed state. The one that was kept, by its r²SCAN+rVV10 top, began as the route by the layered hexagonal structure, taken by single columns. It has 23 high summits in PET-MAD, of which r²SCAN+rVV10 refined 1.", "barrier_meV_per_formula_unit": {"r²SCAN+rVV10": 91.1, "r²SCAN": 87.6, "PBEsol": 88.9, "LDA": 92.4, "HSE06": 88.2}, "r²SCAN+rVV10": {"barrier_eV_per_cell": 4.37, "barrier_over_the_lowest_uniform_one": 0.4, "columns_at_the_top": {"under a fifth of the way": 10, "on their way": 1, "over four fifths of the way": 13}}, "top": {"r²SCAN+rVV10": {"a_A": 3.11, "c_A": 5.027, "c_over_a": 1.616, "mean_u": 0.5168, "least_and_most_buckling_of_a_column_A": [-0.69, 0.63], "volume_per_cation_site_A3": 21.06, "by_element": {"Al": {"coordination": 3.9, "bond_A": 1.882, "bader_charge_e": 2.5}, "Be": {"coordination": 3.0, "bond_A": 1.718, "bader_charge_e": 1.73}, "N": {"coordination": 3.9, "bond_A": 1.878, "bader_charge_e": -2.5}, "O": {"coordination": 3.1, "bond_A": 1.861, "bader_charge_e": -1.77}}}, "gap_eV": {"r²SCAN+rVV10": 4.37, "HSE06": 5.08}}}, "changes": {"from": "AlN, stress-free", "the barrier to uniform reversal by the layered hexagonal structure, in meV per formula unit": {"r²SCAN+rVV10": -0.4, "r²SCAN": -0.2, "PBEsol": -0.7, "LDA": -1.2, "HSE06": 0.1, "methods_agree_on_the_sign": "too close to tell"}, "the barrier on the lowest free path found, in meV per formula unit": {"r²SCAN+rVV10": -3.9, "r²SCAN": -3.8, "PBEsol": -3.6, "LDA": -3.6, "HSE06": -3.8, "methods_agree_on_the_sign": "yes"}, "the polarisation that reverses by the layered hexagonal structure, in μC/cm²": {"r²SCAN+rVV10": -0.3, "r²SCAN": -0.3, "PBEsol": -0.3, "LDA": -0.4, "methods_agree_on_the_sign": "too close to tell"}}, "r²SCAN+rVV10_structure_at_the_top_by_the_layered_hexagonal_structure": {"cell_A": [[9.78, 0.0, 0.0], [0.0, 11.293, 0.0], [0.0, 0.0, 8.466]], "fractional_positions": {"Al": "0.9983 0.9999 0.9594; 0.1683 0.2486 0.9631; 0.0007 0.1656 0.2147; 0.1663 0.4158 0.2134; 0.9986 0.9998 0.4679; 0.1684 0.2476 0.4634; 0.0003 0.1672 0.7123; 0.1670 0.4156 0.7133; 0.0000 0.4995 0.9634; 0.1657 0.7491 0.9596; 0.0000 0.6671 0.2146; 0.1664 0.9167 0.2055; 0.0001 0.4992 0.4634; 0.1658 0.7495 0.4677; 0.9983 0.6662 0.7125; 0.1697 0.9184 0.7224; 0.3349 0.0008 0.9730; 0.4983 0.2491 0.9631; 0.3327 0.1654 0.2190; 0.4996 0.4160 0.2134; 0.4996 0.2484 0.4635; 0.3333 0.1618 0.7070; 0.4990 0.4156 0.7132; 0.3328 0.4999 0.9639; 0.4991 0.7517 0.9632; 0.3323 0.6674 0.2147; 0.4984 0.9167 0.2189; 0.3329 0.4997 0.4629; 0.4981 0.7523 0.4633; 0.3337 0.6665 0.7123; 0.4949 0.9189 0.7070; 0.6648 0.9993 0.9634; 0.8334 0.2495 0.9639; 0.6665 0.1666 0.2128; 0.8331 0.4166 0.2134; 0.6645 0.0005 0.4633; 0.8333 0.2498 0.4629; 0.6662 0.1664 0.7138; 0.8328 0.4164 0.7134; 0.6659 0.4997 0.9630; 0.8325 0.7499 0.9645; 0.6650 0.6664 0.2131; 0.8333 0.9169 0.2146; 0.6656 0.4999 0.4637; 0.8315 0.7493 0.4624; 0.6651 0.6669 0.7136; 0.8311 0.9158 0.7124", "Be": "0.3509 0.0089 0.4487", "N": "0.0021 0.9983 0.2332; 0.1659 0.2498 0.2285; 0.0001 0.1661 0.4775; 0.1669 0.4155 0.4776; 0.0003 0.9991 0.7219; 0.1681 0.2485 0.7257; 0.0004 0.1651 0.9772; 0.1662 0.4157 0.9768; 0.0001 0.5003 0.2275; 0.1659 0.7526 0.2331; 0.9986 0.6666 0.4773; 0.0000 0.4997 0.7271; 0.1659 0.7510 0.7221; 0.0005 0.6667 0.9775; 0.1639 0.9154 0.9732; 0.3300 0.9982 0.2216; 0.5004 0.2497 0.2282; 0.3344 0.1596 0.4723; 0.4990 0.4160 0.4773; 0.3319 0.9992 0.7327; 0.4984 0.2487 0.7260; 0.3333 0.1671 0.9813; 0.4994 0.4162 0.9771; 0.3326 0.5003 0.2267; 0.4990 0.7494 0.2284; 0.3324 0.6667 0.4774; 0.4935 0.9208 0.4723; 0.3329 0.5002 0.7278; 0.4988 0.7517 0.7258; 0.3317 0.6675 0.9773; 0.5005 0.9163 0.9813; 0.6670 0.0002 0.2282; 0.8339 0.2495 0.2266; 0.6674 0.1668 0.4780; 0.8330 0.4165 0.4771; 0.6647 0.9992 0.7262; 0.8336 0.2498 0.7280; 0.6662 0.1664 0.9764; 0.8330 0.4167 0.9774; 0.6662 0.4998 0.2275; 0.8325 0.7497 0.2262; 0.6650 0.6671 0.4776; 0.8320 0.9157 0.4775; 0.6659 0.4998 0.7269; 0.8324 0.7495 0.7284; 0.6652 0.6666 0.9768; 0.8334 0.9173 0.9772", "O": "0.1616 0.9143 0.4832"}}, "run_times": ["one route's r²SCAN+rVV10 relaxations and elastic bands in our DFT code, with starts and steps from PET-MAD (96 atoms): 480 s on 8 vCPUs (AMD EPYC).", "a search for paths with PET-MAD, and its r²SCAN+rVV10 saddles in our DFT code, 2 runs (96 atoms): 3,885 to 7,344 s each on 16 vCPUs (Intel Xeon).", "r²SCAN+rVV10 single points in our DFT code, with a search for lower electronic states and Bader charges (96 atoms): 454 s on 8 vCPUs (Intel Xeon).", "the phases, bands and saddle relaxed again in r²SCAN, in our DFT code, with steps from PET-MAD (96 atoms): 415 s on 8 vCPUs (Intel Xeon).", "r²SCAN single points in our DFT code, with a search for lower electronic states (96 atoms): 103 s on 8 vCPUs (Intel Xeon).", "the phases, bands and saddle relaxed again in PBEsol, in our DFT code, with steps from PET-MAD (96 atoms): 258 s on 8 vCPUs (AMD EPYC).", "PBEsol single points in our DFT code, with a search for lower electronic states (96 atoms): 44 s on 8 vCPUs (AMD EPYC).", "the phases, bands and saddle relaxed again in LDA, in our DFT code, with steps from PET-MAD (96 atoms): 595 s on 8 vCPUs (Intel Xeon).", "LDA single points in our DFT code, with a search for lower electronic states (96 atoms): 35 s on 8 vCPUs (AMD EPYC).", "HSE06 single points in our DFT code, with a search for lower electronic states (96 atoms): 30 s on one H100.", "r²SCAN+rVV10 single points in our DFT code, with a search for lower electronic states and Berry phases (96 atoms): 149 s on 8 vCPUs (Intel Xeon).", "r²SCAN single points in our DFT code, with a search for lower electronic states and Berry phases (96 atoms): 180 s on 8 vCPUs (AMD EPYC).", "PBEsol single points in our DFT code, with a search for lower electronic states and Berry phases (96 atoms): 62 s on 8 vCPUs (AMD EPYC).", "LDA single points in our DFT code, with a search for lower electronic states and Berry phases (96 atoms): 67 s on 8 vCPUs (AMD EPYC)."]}